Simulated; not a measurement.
{"formula": "Ca3Au8Sn", "space_group": "R3m", "property": "Mössbauer parameters", "of": {"nucleus": "197Au"}, "method": {"name": "r²SCAN", "program": "dft", "known_error": "Those of linear gold(I) were 11 to 38% too small, and those of square-planar gold(III) up to 1.9 mm/s off, most of all where the measured one is near zero."}, "notes": ["Spin–orbit coupling is left out, which can move the gradients at and beside Au and Sn. In our tests it moved some heavy elements' by next to nothing, and Bi's in Bi₂Se₃ by over half."], "values": {"sites": {"Au1": {"isomer_shift_mm_per_s": null, "quadrupole_splitting_mm_per_s": -2.07, "Vzz_1e21_V_per_m2": -19.5, "asymmetry": 0, "Vzz_axis": "along c"}, "Au2": {"isomer_shift_mm_per_s": null, "quadrupole_splitting_mm_per_s": -2.79, "Vzz_1e21_V_per_m2": -26.3, "asymmetry": 0, "Vzz_axis": "along c"}, "Au3": {"isomer_shift_mm_per_s": null, "quadrupole_splitting_mm_per_s": -2.27, "Vzz_1e21_V_per_m2": -21.1, "asymmetry": 0.27, "Vzz_axis": "at 36° to its shortest bond (to Au)"}, "Au4": {"isomer_shift_mm_per_s": null, "quadrupole_splitting_mm_per_s": -2.58, "Vzz_1e21_V_per_m2": -24.3, "asymmetry": 0.03, "Vzz_axis": "at 33° to its shortest bond (to Au)"}}}, "structure": {"cell": {"a": 5.593, "c": 27.901}, "sites": [["Ca", "3a", 0, 0, 0], ["Ca", "3a", 0, 0, 0.129], ["Ca", "3a", 0, 0, 0.5147], ["Au", "3a", 0, 0, 0.3188], ["Au", "3a", 0, 0, 0.8186], ["Au", "9b", 0.1652, 0.8348, 0.404], ["Au", "9b", 0.1683, 0.8317, 0.9001], ["Sn", "3a", 0, 0, 0.6366]], "relaxed_in": "r²SCAN", "starting_structure": "a calculated one from the Alexandria database"}, "ground_state": {"method": "r²SCAN", "program": "dft", "energy_above_hull_meV_per_atom": 85, "magnetic_order": "none"}, "notes_on_the_results": {"notes": ["The parameters are for atoms at rest. Velocities are for the γ ray of 77.3 keV. The splitting has the sign of eQVzz, for the ground level's tabulated quadrupole moment Q of +547 mb (Stone, IAEA, INDC(NDS)-0833, 2021). A site's number counts its element's sites in the structure's order.", "At Au1 the isomer shift comes out as +1.21 mm/s.", "At Au2 the isomer shift comes out as +2.13 mm/s.", "At Au3 the isomer shift comes out as +1.89 mm/s.", "At Au4 the isomer shift comes out as +1.98 mm/s.", "By Löwdin's projections in the DFT code, Au2's d orbitals hold 9.71 electrons, and dxy + dx²−y² − (dxz + dyz)/2 − dz² is +0.03, with z along the axis of Vzz; Au3's d orbitals hold 9.70 electrons, and dxy + dx²−y² − (dxz + dyz)/2 − dz² is +0.02, with z along the axis of Vzz; Au4's d orbitals hold 9.70 electrons, and dxy + dx²−y² − (dxz + dyz)/2 − dz² is +0.02, with z along the axis of Vzz. These counts move charge from anions to cations, so they compare only between sites with like neighbours, and to about 0.03 electron. A positive imbalance makes Vzz more positive, but uneven p orbitals, which aren't counted, often outweigh it.", "The isomer shift is against a source in Pt, from the density at the nucleus by a straight line that is fitted to the measured shifts of 12 sites. It misses those by nearly a fifth of their range, so the shift isn't given as a value."]}, "run_times": {"this_property": ["r²SCAN single point with electric field gradients (12 atoms, 864 k-points): 2.1 min on 4 vCPUs (Intel Xeon).", "r²SCAN single point with electric field gradients on a coarser k-mesh as a check (12 atoms, 392 k-points): 75 s on 4 vCPUs (Intel Xeon).", "r²SCAN single point (12 atoms, 392 k-points): 91 s on 4 vCPUs (Intel Xeon).", "Together these used 20 vCPU-minutes."]}}